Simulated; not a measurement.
{"subject": "A step of wet etching: the Si–C bond of Si(OH)₃–CH₂SiH₃, attacked in water by OH⁻, with 6 further water molecules", "context": "The cluster is a free molecule that stands for one site of SiC or SiCO, with no lattice to hold it. The etchant is met in TMAH, KOH and ammonia baths. Clusters and etchants are crossed systematically, so this needn't be a workable etch, and one step's rate isn't a film's etch rate.", "cluster_smiles": "O[Si:1](O)(O)[CH2:2][SiH3]", "etchant_smiles": "[OH-:3]", "numbered_atoms": "1 is the centre, 2 leaves it, and 3 or an atom like it attacks. Protons on N, O, S and halogens are free to move, so the names are of the starting forms.", "total_charge": -1, "method": {"search": "A learned potential (OrbMol-v2), with a correction for the solvent that we fitted to DFT, searched at random for the complexes, intermediates and saddles, with protons passing directly or by way of the other molecules. It kept only paths on which the named etchant breaks the named bond, though a water may bind the centre too, and which leave the cluster's other bonds whole. So an attack by another of the molecules, on another bond or on a capping group may be faster. Most of that search ran on a quicker network that we taught to copy the potential, which then refined the lowest. All structures are closed shells, so no path by way of radicals, or of the solid's own electrons and holes, was searched.", "structures_and_vibrations": "B3LYP-D4 in PySCF, in a C-PCM continuum of water with SMD's radii (but at least 2 Å for metals), then converged the lowest candidates, followed each saddle downhill to both its ends by relaxations in short steps, and gave the vibrations, by differences of its forces. Its basis is def2-SVP on H to F, and def2-TZVP on heavier atoms without the main groups' f functions, with diffuse functions on N, chalcogens and halogens. Every structure, vibration and energy here is from DFT or beyond. ", "energies": "Final energies are single points by PySCF, in the def2-TZVPD basis with density fitting, in SMD's continuum of water at 25 °C, with SMD18's radii for Br and I and at least 2 Å for each metal. Elements past Kr have def2's scalar-relativistic core potentials, and there is no other relativity, no spin–orbit coupling and no counterpoise correction. The second continuum is C-PCM, with 1.2 times the van der Waals radii (1.32 Å for H, and at least 2.4 Å for metals) and no surface tensions. The values in a vacuum are on the same structures. There most ions with two or more negative charges don't bind their last electrons, which only the basis holds in. CCSD(T) is a composite estimate of its basis limit in a vacuum, with ωB97M-V's solvation energy added: Hartree–Fock in quadruple zeta, MP2's correlation extrapolated from triple and quadruple zeta (both by PySCF), and Psi4's DLPNO-CCSD(T) less its local MP2 in triple zeta, with its normal cut-offs, but for a tight one on pairs and looser ones on triples. The bases are jun-cc-pV(n+d)Z for H, B to F and Al to Cl, cc-pwCVnZ for the d block, and aug-cc-pwCVnZ less its highest diffuse shell for the heavier p block, with core potentials from Cu on. The d block's outer cores and the heavier p block's d shells are correlated, and other cores are frozen. On 14 small reactions of ours, the local approximation was 0.014 eV (0.6% of their mean size) from canonical CCSD(T) on average, and at most 0.04 eV (3%), and bound every complex a little too weakly.", "charges_and_bond_orders": "Charges, Wiberg's bond orders (both in intrinsic atomic orbitals) and frontier levels are ωB97M-V's in SMD. Atoms are numbered by their lines in that point's own structure, and angles are in degrees.", "free_energies": "A free energy adds to each method's energy the zero-point and thermal terms of a rigid rotor and harmonic oscillator, with Grimme's free-rotor entropy for soft modes, at 1 mol/L. Each state is the lowest arrangement that was found for it, with no symmetry number or entropy of conformers, so values are for one bond. Changes of conformer and of hydrogen bonds, the moves of protons away from an intermediate's centre or within the reactants' and products' complexes, and a metal's uptake of water are all taken to be fast.", "barriers_and_rates": "The barrier is the largest rise in free energy along the path, from the separate reactants, their complex, or any intermediate that is reached before that rise's top. B3LYP-D4, with estimated thermal terms, judges which minima off the path are so reached. But where such a minimum seemed deep enough to raise the barrier, and its way in lay within about 30 kJ/mol of that top, ωB97M-V at 25 °C settles it for all methods. Every method's barrier is along the path that is lowest by ωB97M-V, which needn't be its own lowest. Rates are Eyring's, with no tunnelling or recrossing. The continuum is that of pure water at 25 °C at every temperature, which is a rough stand-in for a hot or concentrated bath, and its own entropy is counted in the energy. Bringing molecules together costs a gas's entropy here, so a barrier from the separate reactants probably grows too fast with temperature, by roughly 15 kJ/mol in 100 K, and these rates give no reliable activation energy."}, "known_errors": "These calculations missed their check against measurements, in every method. On 31 measured rates of molecules in water, ωB97M-V's barriers are 13 kJ/mol (17%) off on average, which is over a hundredfold in rate. It orders 49 of 53 clearly different pairs of molecules' rates rightly, but its differences are about as far off as the measured ones are large. Against 19 etch rates of Si, Ge and their compounds, each taken as one site's barrier, it's 27 kJ/mol (30%) off, and orders only 16 of 21 clear pairs rightly, so it doesn't predict selectivities. Its 22 activation energies are 30 kJ/mol (51%) too low on average. No molecule tested an oxidation, fluoride's attack on Si, or any bond of Si or Ge but Si–O, and nothing tested HfO₂, ZrO₂, a low-k film or any III–V compound but AlN. Water's own path also runs in such a bath, so a barrier above water's doesn't mean that this etchant slows the step. In our own tests, three new searches in place of the one, with an earlier and less thorough way of following them up, moved 102 barriers by 4 kJ/mol (6%) on average, 13 of them by over 10, and by at most 26. Converging and vibrating the structures again in a triple-zeta basis on every atom moved 21 smaller cases' barriers by 1.2 kJ/mol (1.4%) on average, and by at most 4. The forces leave out the grid's response. Adding it, on a finer grid, moved 34 structures' free energies by 0.3 kJ/mol on average (0.4% of a typical barrier), and by at most 3.", "separate_reactants": {"about": "The zero of every level is the cluster alone at 1 mol/L, and the etchant together with its waters at 1 mol/L, each in the continuum. The etchant's waters are arranged as in a further search, for forms with fewer hydrogen bonds, whose softer vibrations lower the free energy. ", "cluster": {"centre": "Si2", "centre's_charge": 1.86, "centre's_neighbours": [{"atoms": "Si2–C5", "group": "CH₂(Si), which leaves", "length_ang": 1.842, "bond_order": 0.78, "charge": -1.14}, {"atoms": "Si2–O1", "group": "OH", "length_ang": 1.65, "bond_order": 0.75, "charge": -0.92, "hydrogen_bonds_accepted": 0, "angle_from_the_leaving_atom": 107}, {"atoms": "Si2–O3", "group": "OH", "length_ang": 1.645, "bond_order": 0.75, "charge": -0.92, "hydrogen_bonds_accepted": 0, "angle_from_the_leaving_atom": 108}, {"atoms": "Si2–O4", "group": "OH", "length_ang": 1.652, "bond_order": 0.75, "charge": -0.91, "hydrogen_bonds_accepted": 0, "angle_from_the_leaving_atom": 115}], "highest_filled_eV": -10.857, "lowest_empty_eV": 0.716}, "etchant_with_its_waters": {"molecules": "OH⁻ + 6 H₂O", "highest_filled_eV": -10.06}}, "mechanism": "associative: the centre takes a new group, and the bond breaks afterwards", "lowest_path_found": [{"point": "the reactants' complex", "molecules": "Si₂CH₇O₃⁻ + 7 H₂O", "free_energy_at_25_C_kJ_per_mol": {"ωB97M-V": -11.5, "PBE0-D3(BJ)": -15.8, "r²SCAN-D4": -18.8, "LC-ωPBE-D3(BJ)": -5.7, "ωB97M-V in C-PCM": -17.9}, "energy_without_thermal_terms_by_ωB97M-V_kJ_per_mol": -93.1, "centre": "Si2", "centre's_charge": 1.78, "centre's_neighbours": [{"atoms": "Si2–C5", "group": "CH₂(Si), which leaves", "length_ang": 1.865, "bond_order": 0.74, "charge": -1.13}, {"atoms": "Si2–O1", "group": "O", "length_ang": 1.605, "bond_order": 0.91, "charge": -1.02, "hydrogen_bonds_accepted": 3, "angle_from_the_leaving_atom": 113}, {"atoms": "Si2–O3", "group": "OH", "length_ang": 1.661, "bond_order": 0.73, "charge": -0.94, "hydrogen_bonds_accepted": 0, "angle_from_the_leaving_atom": 106}, {"atoms": "Si2–O4", "group": "OH", "length_ang": 1.674, "bond_order": 0.69, "charge": -0.92, "hydrogen_bonds_accepted": 1, "angle_from_the_leaving_atom": 109}], "imaginary_modes_counted_as_real_per_cm": ["11i"]}, {"point": "saddle 1", "what": "Between the two ends of its descents, Si2–O12 forms.", "unstable_mode_per_cm": "189i", "that_mode_mostly_changes": ["Si2–O12"], "free_energy_at_25_C_kJ_per_mol": {"ωB97M-V": 50.5, "PBE0-D3(BJ)": 53.4, "r²SCAN-D4": 49.3, "LC-ωPBE-D3(BJ)": 57.1, "ωB97M-V in C-PCM": 49.3}, "energy_without_thermal_terms_by_ωB97M-V_kJ_per_mol": -28.3, "centre": "Si2", "centre's_charge": 1.8, "centre's_neighbours": [{"atoms": "Si2–C5", "group": "CH₂(Si), which leaves", "length_ang": 1.861, "bond_order": 0.75, "charge": -1.12}, {"atoms": "Si2–O1", "group": "OH", "length_ang": 1.668, "bond_order": 0.73, "charge": -0.92, "hydrogen_bonds_accepted": 0, "angle_from_the_leaving_atom": 119}, {"atoms": "Si2–O3", "group": "OH", "length_ang": 1.693, "bond_order": 0.66, "charge": -0.94, "hydrogen_bonds_accepted": 0, "angle_from_the_leaving_atom": 99}, {"atoms": "Si2–O4", "group": "OH", "length_ang": 1.67, "bond_order": 0.71, "charge": -0.92, "hydrogen_bonds_accepted": 0, "angle_from_the_leaving_atom": 119}, {"atoms": "Si2–O12", "group": "OH", "length_ang": 2.371, "bond_order": 0.21, "charge": -0.9, "hydrogen_bonds_accepted": 2, "angle_from_the_leaving_atom": 84}]}, {"point": "intermediate 1", "what": "an adduct", "molecules": "Si₂CH₉O₄⁻ + 6 H₂O", "free_energy_at_25_C_kJ_per_mol": {"ωB97M-V": 32.4, "PBE0-D3(BJ)": 37.3, "r²SCAN-D4": 29.8, "LC-ωPBE-D3(BJ)": 42.2, "ωB97M-V in C-PCM": 26.9}, "energy_without_thermal_terms_by_ωB97M-V_kJ_per_mol": -66.5, "centre": "Si2", "centre's_charge": 1.76, "centre's_neighbours": [{"atoms": "Si2–C5", "group": "CH₂(Si), which leaves", "length_ang": 1.894, "bond_order": 0.72, "charge": -1.11}, {"atoms": "Si2–O1", "group": "OH", "length_ang": 1.786, "bond_order": 0.54, "charge": -0.91, "hydrogen_bonds_accepted": 1, "angle_from_the_leaving_atom": 94}, {"atoms": "Si2–O3", "group": "OH", "length_ang": 1.718, "bond_order": 0.66, "charge": -0.88, "hydrogen_bonds_accepted": 1, "angle_from_the_leaving_atom": 117}, {"atoms": "Si2–O4", "group": "OH", "length_ang": 1.82, "bond_order": 0.52, "charge": -0.92, "hydrogen_bonds_accepted": 1, "angle_from_the_leaving_atom": 93}, {"atoms": "Si2–O7", "group": "OH", "length_ang": 1.698, "bond_order": 0.67, "charge": -0.89, "hydrogen_bonds_accepted": 1, "angle_from_the_leaving_atom": 120}]}, {"point": "saddle 2", "what": "Between the two ends of its descents, Si2–C5 breaks and H14 moves from O1 to C5.", "unstable_mode_per_cm": "226i", "that_mode_mostly_changes": ["C5–H14", "Si2–C5"], "free_energy_at_25_C_kJ_per_mol": {"ωB97M-V": 99.1, "PBE0-D3(BJ)": 100.6, "r²SCAN-D4": 95.2, "LC-ωPBE-D3(BJ)": 118.8, "ωB97M-V in C-PCM": 91.1}, "energy_without_thermal_terms_by_ωB97M-V_kJ_per_mol": 14.8, "centre": "Si2", "centre's_charge": 1.89, "centre's_neighbours": [{"atoms": "Si2–C5", "group": "CH₂(Si), which leaves", "length_ang": 2.817, "bond_order": 0.17, "charge": -1.24}, {"atoms": "Si2–O1", "group": "OH", "length_ang": 1.669, "bond_order": 0.68, "charge": -0.88, "hydrogen_bonds_accepted": 2, "angle_from_the_leaving_atom": 75}, {"atoms": "Si2–O3", "group": "OH", "length_ang": 1.662, "bond_order": 0.7, "charge": -0.87, "hydrogen_bonds_accepted": 1, "angle_from_the_leaving_atom": 82}, {"atoms": "Si2–O4", "group": "OH", "length_ang": 1.647, "bond_order": 0.75, "charge": -0.91, "hydrogen_bonds_accepted": 0, "angle_from_the_leaving_atom": 79}, {"atoms": "Si2–O7", "group": "OH", "length_ang": 1.652, "bond_order": 0.72, "charge": -0.91, "hydrogen_bonds_accepted": 1, "angle_from_the_leaving_atom": 176}], "other_changing_bonds": [{"atoms": "C5–H14", "length_ang": 2.095, "bond_order": 0.06}]}, {"point": "the products' complex", "molecules": "SiH₃O₄⁻ + SiCH₆ + 6 H₂O", "free_energy_at_25_C_kJ_per_mol": {"ωB97M-V": -84.5, "PBE0-D3(BJ)": -80.1, "r²SCAN-D4": -92.2, "LC-ωPBE-D3(BJ)": -73.9, "ωB97M-V in C-PCM": -88.7}, "energy_without_thermal_terms_by_ωB97M-V_kJ_per_mol": -168.1, "centre": "Si2", "centre's_charge": 1.87, "centre's_neighbours": [{"atoms": "Si2–C5", "group": "CH₃(Si), which leaves", "length_ang": 4.074, "bond_order": 0, "charge": -0.88}, {"atoms": "Si2–O1", "group": "O", "length_ang": 1.582, "bond_order": 0.96, "charge": -1.08, "hydrogen_bonds_accepted": 2}, {"atoms": "Si2–O3", "group": "OH", "length_ang": 1.671, "bond_order": 0.68, "charge": -0.89, "hydrogen_bonds_accepted": 1}, {"atoms": "Si2–O4", "group": "OH", "length_ang": 1.662, "bond_order": 0.71, "charge": -0.93, "hydrogen_bonds_accepted": 0}, {"atoms": "Si2–O7", "group": "OH", "length_ang": 1.655, "bond_order": 0.71, "charge": -0.92, "hydrogen_bonds_accepted": 1}]}], "barrier": {"at_25_C_kJ_per_mol": {"ωB97M-V": 110.6, "PBE0-D3(BJ)": 116.5, "r²SCAN-D4": 114.0, "LC-ωPBE-D3(BJ)": 124.5, "ωB97M-V in C-PCM": 109.0}, "range_over_the_methods_kJ_per_mol": 15.5, "that_range_as_percent_of_ωB97M-V's_barrier": 14, "by_ωB97M-V_it_runs": "from the reactants' complex to saddle 2", "its_parts_by_ωB97M-V_kJ_per_mol": {"energy_in_a_vacuum": 78.1, "the_continuum": 29.8, "zero_point_energy": -2.4, "thermal_enthalpy": -2.3, "minus_T_times_entropy": 7.4}, "the_same_rise_by_the_structures'_B3LYP-D4_kJ_per_mol": 142.5}, "rates": [{"celsius": 25, "barrier_by_ωB97M-V_kJ_per_mol": 110.6, "log10_of_the_rate_per_second_with_1_mol_per_L_of_etchant": {"ωB97M-V": -6.6, "PBE0-D3(BJ)": -7.6, "r²SCAN-D4": -7.2, "LC-ωPBE-D3(BJ)": -9.0, "ωB97M-V in C-PCM": -6.3}, "log10_of_the_dilute_rate_constant_from_the_separate_reactants_by_ωB97M-V_L_per_mol_s": -4.6}, {"celsius": 80, "barrier_by_ωB97M-V_kJ_per_mol": 111.9, "log10_of_the_rate_per_second_with_1_mol_per_L_of_etchant": {"ωB97M-V": -3.7, "PBE0-D3(BJ)": -4.5, "r²SCAN-D4": -4.1, "LC-ωPBE-D3(BJ)": -6.6, "ωB97M-V in C-PCM": -3.4}}], "net_reaction": {"about": "That bond's reaction with the neutral reagent, between separate molecules in the continuum with no explicit water, each at 1 mol/L but for water, which is pure. Against eight measured equilibria, ωB97M-V's net reactions are 28 kJ/mol (109%) too favourable for the four in which HF replaces a borate's OH, and 6 (47%) off on average for the rest.", "smiles": "O + O[Si](O)(O)C[SiH3] >> C[SiH3] + O[Si](O)(O)O", "free_energy_at_25_C_kJ_per_mol": {"ωB97M-V": -95.7, "PBE0-D3(BJ)": -90.2, "r²SCAN-D4": -100.4, "LC-ωPBE-D3(BJ)": -89.5, "CCSD(T)": -96.1, "ωB97M-V in C-PCM": -101.7}, "energy_without_thermal_terms_by_ωB97M-V_kJ_per_mol": -82.9}, "starts_in_the_search": 8001, "doubts": ["Some of these results are doubtful; see the notes after them."], "series": ["Si–CH₂SiH₃, with OH or F on the centre, in which what changes is the number of F groups on the centre", "Si(OH)₃ bound to a bridging C, in which what changes is the group that leaves", "Si(OH)–CH₂SiH₃, with OH or CH₂SiH₃ on the centre, in which what changes is the number of CH₂SiH₃ groups on the centre", "Si(OH)₃ bound to SiH₃ through a bridge, in which what changes is the bridge", "Si(OH)₃–CH₂SiH₃ with each etchant"], "structures_ang": {"the separate cluster": ["O -1.089 -1.054 -1.231", "Si 0.405 -0.538 -0.759", "O 1.176 -1.625 0.206", "O 1.382 -0.367 -2.080", "C 0.154 1.007 0.211", "Si -0.851 0.900 1.792", "H -1.162 -1.797 -1.848", "H 1.518 -2.446 -0.178", "H 1.048 0.132 -2.840", "H -0.332 1.747 -0.449", "H 1.149 1.413 0.467", "H -0.219 -0.029 2.763", "H -0.950 2.239 2.430", "H -2.228 0.418 1.516"], "the reactants' complex": ["O 0.498 -0.388 1.047", "Si 0.940 0.059 -0.430", "O 0.835 -1.174 -1.538", "O -0.077 1.258 -1.004", "C 2.701 0.663 -0.519", "Si 3.382 1.139 -2.193", "O 0.055 1.448 2.871", "O -2.395 0.242 -2.195", "O -1.828 -1.536 1.224", "O -1.688 -2.356 -1.362", "O 1.994 -2.128 2.372", "O -3.451 0.571 0.407", "O -1.556 2.559 0.904", "H -0.907 -1.107 1.212", "H -0.014 -1.670 -1.550", "H -0.558 1.793 -0.320", "H 2.786 1.543 0.144", "H 3.359 -0.115 -0.092", "H 3.449 -0.032 -3.106", "H 2.543 2.178 -2.848", "H 4.761 1.691 -2.080", "H 0.251 0.717 2.204", "H -1.548 0.637 -1.884", "H -2.254 -0.720 -2.071", "H -0.427 1.016 3.591", "H -1.862 -2.100 2.010", "H -1.902 -3.279 -1.564", "H -1.830 -2.238 -0.389", "H 2.836 -1.682 2.542", "H 1.451 -1.458 1.860", "H -3.220 0.498 -0.547", "H -2.969 -0.187 0.809", "H -1.058 2.244 1.695", "H -2.295 1.912 0.803"], "saddle 1": ["O 3.063 -0.661 0.484", "Si 2.244 0.737 0.884", "O 2.931 0.996 2.410", "O 2.765 2.145 0.152", "C 0.459 0.607 1.393", "Si -0.363 2.188 1.952", "O -0.513 -2.757 1.135", "O -2.763 0.031 -1.275", "O -2.723 -1.125 1.175", "O -1.826 -2.076 -2.826", "O -0.726 1.780 -1.816", "O 1.374 0.378 -1.292", "O 0.464 -2.091 -1.415", "H 2.787 -0.987 -0.386", "H 3.888 1.141 2.421", "H 2.439 2.210 -0.758", "H 0.412 -0.092 2.247", "H -0.151 0.177 0.589", "H -1.802 1.945 2.253", "H 0.264 2.723 3.189", "H -0.299 3.253 0.919", "H -1.299 -2.156 1.195", "H -2.043 0.692 -1.443", "H -2.519 -0.733 -1.848", "H -2.637 -0.427 1.842", "H -2.725 -0.646 0.302", "H -2.265 -2.924 -2.664", "H -0.964 -2.128 -2.324", "H -0.727 1.941 -2.771", "H 0.130 1.242 -1.635", "H 0.801 -1.138 -1.369", "H 2.032 0.467 -1.997", "H 0.171 -2.312 -0.503", "H 0.116 -2.401 1.780"], "intermediate 1": ["O 0.981 -0.862 1.730", "Si -0.243 0.308 1.160", "O 1.011 1.459 0.927", "O -1.421 1.426 0.341", "C -1.170 0.362 2.810", "Si -2.503 -0.935 2.934", "O -0.660 -0.861 0.001", "O 3.164 0.792 -0.603", "O 0.879 -1.878 -2.028", "O 2.806 -1.917 0.040", "O -0.931 1.835 -2.280", "O 1.605 0.732 -2.823", "O -2.495 -0.432 -2.187", "H 1.485 -0.520 2.481", "H 0.681 2.285 0.547", "H -1.628 2.215 0.860", "H -0.478 0.200 3.655", "H -1.655 1.341 2.962", "H -3.236 -0.859 4.231", "H -1.945 -2.311 2.835", "H -3.519 -0.784 1.857", "H 2.429 1.075 -0.003", "H 2.250 0.813 -2.068", "H 3.224 -0.175 -0.425", "H 0.319 -1.564 -1.277", "H -2.161 -1.112 -2.790", "H 2.262 -2.063 -0.765", "H 2.139 -1.564 0.692", "H -0.022 1.504 -2.453", "H -1.052 1.775 -1.293", "H 2.089 1.002 -3.617", "H 1.147 -1.042 -2.466", "H -1.394 -0.615 -0.595", "H -1.958 0.373 -2.389"], "saddle 2": ["O -0.674 0.783 0.136", "Si -0.992 -0.679 -0.604", "O -0.378 -1.996 0.204", "O -2.468 -0.844 -1.315", "C -2.690 -0.604 1.642", "Si -1.882 -0.837 3.251", "O -0.053 -0.638 -1.963", "O 1.822 0.880 1.529", "O 0.208 2.900 -1.493", "O 2.338 -1.786 0.747", "O 2.622 -0.526 -1.729", "O -0.374 1.385 -3.781", "O 2.798 2.094 -0.807", "H -1.312 0.782 0.889", "H -0.793 -2.128 1.073", "H -3.173 -0.837 -0.647", "H -3.295 -1.491 1.374", "H -3.359 0.278 1.636", "H -0.915 -1.987 3.182", "H -1.062 0.353 3.644", "H -2.678 -1.142 4.498", "H 0.939 -0.612 -1.872", "H 2.118 -0.046 1.401", "H 0.933 0.890 1.116", "H -0.168 2.251 -0.859", "H -0.002 2.503 -2.368", "H 2.744 -2.563 1.161", "H 1.392 -2.015 0.595", "H 2.759 0.419 -1.475", "H 2.712 -1.021 -0.885", "H -0.329 0.597 -3.185", "H -1.301 1.436 -4.060", "H 2.577 1.749 0.088", "H 1.936 2.454 -1.126"], "the products' complex": ["O -0.269 -1.003 -0.261", "Si -0.875 0.114 -1.203", "O -1.359 1.511 -0.424", "O -2.200 -0.506 -1.991", "C -3.441 -0.596 1.881", "Si -2.043 -0.501 3.119", "O 0.195 0.733 -2.305", "O 0.774 2.392 1.233", "O 1.705 -0.245 1.257", "O 2.297 -0.918 -2.781", "O 3.563 0.426 -0.699", "O 1.978 2.686 -1.290", "O 1.065 -2.968 -1.373", "H -3.052 -0.782 0.868", "H -2.180 1.458 0.087", "H -2.644 0.071 -2.630", "H -4.132 -1.414 2.138", "H -4.011 0.347 1.867", "H -1.159 0.662 2.852", "H -2.576 -0.354 4.501", "H -1.208 -1.731 3.087", "H 0.936 0.120 -2.564", "H 1.162 1.504 1.404", "H -0.055 2.182 0.754", "H 1.774 -0.831 2.024", "H 0.926 -0.585 0.703", "H 2.843 -0.506 -2.069", "H 1.935 -1.737 -2.367", "H 3.141 1.285 -0.932", "H 3.010 0.105 0.051", "H 1.633 2.735 -0.369", "H 1.324 2.104 -1.735", "H 0.449 -3.508 -1.890", "H 0.495 -2.254 -0.940"]}, "notes_on_the_results": {"doubts": ["The structures' own method gives a barrier 32 kJ/mol higher, so ωB97M-V's own saddle may lie elsewhere."]}, "run_times": ["search by a learned potential (OrbMol-v2) plus a model of solvation (34 atoms): 846 s on 32 vCPUs (AMD EPYC).", "convergence of saddles, with the descents to their ends, by B3LYP-D4 in C-PCM water, in PySCF, 2 runs (34 atoms): 905 to 1,117 s each on 16 vCPUs (AMD EPYC, Intel Xeon).", "relaxation of the lowest candidates by B3LYP-D4 in C-PCM water, in PySCF, 3 runs (34 atoms): 551 to 710 s each on 16 vCPUs (AMD EPYC).", "vibrations by B3LYP-D4 in C-PCM water, in PySCF, 5 runs (34 atoms): 702 to 1,127 s each on 32 vCPUs (AMD EPYC).", "search by a learned potential (OrbMol-v2) plus a model of solvation, 2 runs (14 to 20 atoms): 36 to 803 s each on 16 vCPUs (AMD EPYC).", "relaxation of the lowest candidates by B3LYP-D4 in C-PCM water, in PySCF, 5 runs (3 to 20 atoms): 17 to 429 s each on 4 vCPUs (AMD EPYC, Intel Xeon).", "vibrations by B3LYP-D4 in C-PCM water, in PySCF, 4 runs (3 to 14 atoms): 7 to 440 s each on 4 vCPUs (AMD EPYC, Intel Xeon).", "vibrations by B3LYP-D4 in C-PCM water, in PySCF (20 atoms): 323 s on 16 vCPUs (AMD EPYC).", "search by a learned potential (OrbMol-v2) plus a model of solvation, 3 runs (3 to 9 atoms): 10 to 208 s each on 4 vCPUs (AMD EPYC, Intel Xeon).", "def2-TZVPD single points in PySCF, in four functionals in SMD water, and in ωB97M-V also in C-PCM and a vacuum, 5 runs (34 atoms): 682 to 1,030 s each on 8 vCPUs (AMD EPYC, Intel Xeon).", "def2-TZVPD single points in PySCF, in four functionals in SMD water, and in ωB97M-V also in C-PCM and a vacuum, 5 runs (3 to 20 atoms): 18 to 290 s each on 4 vCPUs (AMD EPYC, Intel Xeon)."]}